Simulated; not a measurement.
{"series": "A free film of a compound in the phase polar orthorhombic (Pca2₁) with (111) faces, 6 layers of cations thick, in a 1×2 cell, at its crystal's own lattice, with 2 × (OH⁻ added on the polarisation's positive face and H⁺ added on its negative one) in the cell, doped with 1 × (2 Al for the host's cation and 1 O vacancy) in the cell", "what_changes": "the compound", "about": "These values are gathered from the members' own records, and the series may have further members that aren't given here. A pair of members is compared in the methods that have both. The methods disagree on it if two put it in opposite orders, each by more than any stated margin, and it's otherwise too close to tell if one is within that margin. Signs are counted likewise. A percentage is null where the mean size is within the margin. Agreement between methods doesn't show that they're right.", "quantities": [{"quantity": "the segregation energy from the middle to the top layer, in eV for each atom of the first-named dopant", "methods_and_checks": ["Single points, in VASP unless another code is named, on r²SCAN+rVV10 structures that the learned potential PET-MAD searched, at 0 K with static nuclei. One-shot HSE06 is HSE06's energy and levels on r²SCAN+rVV10's orbitals, without self-consistency. Each member is in the lowest form that was found to keep its phase and its dopants' depth, and their sites in those needn't be alike. r²SCAN+rVV10's segregation energies, against 4 estimated from annealed surfaces (Y in ZrO2 and Al2O3, Ca in MgO and Mg in Al2O3): 143% off on average (our mark is 50%), and 3 are too large in size; 4 of 4 have the right sign. This missed our marks. Their trends across dopants, and the solution energies, are unchecked. A search with twice the effort, from another seed, found a lower form, by over 0.05 eV a cell, in 3 of 35 of the dopants' depths that keep their phase. The largest gain was 1.05 eV a cell, or 70% of their mean solution energy."], "members": [{"member": "HfO2", "note": "Its record lists doubts. Its top is the polarisation's negative face.", "r²SCAN+rVV10": -1.167, "r²SCAN": -1.113, "PBEsol": -1.023, "LDA": -1.123, "one-shot HSE06": -1.113}, {"member": "ZrO2", "note": "Its record lists doubts. Its top is the polarisation's negative face.", "r²SCAN+rVV10": -1.133, "r²SCAN": -1.087, "PBEsol": -1.015, "LDA": -1.119, "one-shot HSE06": -1.111}], "agreement": {"margin": 0.03, "all methods": {"on_each_member's_sign": {"agree": 2, "disagree": 0}, "on_each_pair's_order": {"agree": 0, "disagree": 0, "too_close_to_tell": 1}}, "r²SCAN against r²SCAN+rVV10": {"on_each_member's_sign": {"agree": 2, "disagree": 0}, "on_each_pair's_order": {"agree": 0, "disagree": 0, "too_close_to_tell": 1}, "mean_difference": 0.05, "mean_absolute_difference_as_percent_of_the_mean_size": 4.3, "mean_absolute_difference_in_changes_between_members_as_percent_of_their_mean_size": 23.5}, "PBEsol against r²SCAN+rVV10": {"on_each_member's_sign": {"agree": 2, "disagree": 0}, "on_each_pair's_order": {"agree": 0, "disagree": 0, "too_close_to_tell": 1}, "mean_difference": 0.131, "mean_absolute_difference_as_percent_of_the_mean_size": 11.4, "mean_absolute_difference_in_changes_between_members_as_percent_of_their_mean_size": 76.5}, "LDA against r²SCAN+rVV10": {"on_each_member's_sign": {"agree": 2, "disagree": 0}, "on_each_pair's_order": {"agree": 0, "disagree": 0, "too_close_to_tell": 1}, "mean_difference": 0.029, "mean_absolute_difference_as_percent_of_the_mean_size": 2.5, "mean_absolute_difference_in_changes_between_members_as_percent_of_their_mean_size": 88.2}, "one-shot HSE06 against r²SCAN+rVV10": {"on_each_member's_sign": {"agree": 2, "disagree": 0}, "on_each_pair's_order": {"agree": 0, "disagree": 0, "too_close_to_tell": 1}, "mean_difference": 0.038, "mean_absolute_difference_as_percent_of_the_mean_size": 3.3, "mean_absolute_difference_in_changes_between_members_as_percent_of_their_mean_size": 94.1}}}, {"quantity": "the segregation energy from the middle to the bottom layer, in eV for each atom of the first-named dopant", "methods_and_checks": ["Single points, in VASP unless another code is named, on r²SCAN+rVV10 structures that the learned potential PET-MAD searched, at 0 K with static nuclei. One-shot HSE06 is HSE06's energy and levels on r²SCAN+rVV10's orbitals, without self-consistency. Each member is in the lowest form that was found to keep its phase and its dopants' depth, and their sites in those needn't be alike. r²SCAN+rVV10's segregation energies, against 4 estimated from annealed surfaces (Y in ZrO2 and Al2O3, Ca in MgO and Mg in Al2O3): 143% off on average (our mark is 50%), and 3 are too large in size; 4 of 4 have the right sign. This missed our marks. Their trends across dopants, and the solution energies, are unchecked. A search with twice the effort, from another seed, found a lower form, by over 0.05 eV a cell, in 3 of 35 of the dopants' depths that keep their phase. The largest gain was 1.05 eV a cell, or 70% of their mean solution energy."], "members": [{"member": "HfO2", "note": "Its record lists doubts. Its top is the polarisation's negative face.", "r²SCAN+rVV10": -1.35, "r²SCAN": -1.331, "PBEsol": -1.201, "LDA": -1.246, "one-shot HSE06": -1.401}, {"member": "ZrO2", "note": "Its record lists doubts. Its top is the polarisation's negative face.", "r²SCAN+rVV10": -1.349, "r²SCAN": -1.322, "PBEsol": -1.224, "LDA": -1.276, "one-shot HSE06": -1.41}], "agreement": {"margin": 0.03, "all methods": {"on_each_member's_sign": {"agree": 2, "disagree": 0}, "on_each_pair's_order": {"agree": 0, "disagree": 0, "too_close_to_tell": 1}}, "r²SCAN against r²SCAN+rVV10": {"on_each_member's_sign": {"agree": 2, "disagree": 0}, "on_each_pair's_order": {"agree": 0, "disagree": 0, "too_close_to_tell": 1}, "mean_difference": 0.023, "mean_absolute_difference_as_percent_of_the_mean_size": 1.7, "mean_absolute_difference_in_changes_between_members_as_percent_of_their_mean_size": null}, "PBEsol against r²SCAN+rVV10": {"on_each_member's_sign": {"agree": 2, "disagree": 0}, "on_each_pair's_order": {"agree": 0, "disagree": 0, "too_close_to_tell": 1}, "mean_difference": 0.137, "mean_absolute_difference_as_percent_of_the_mean_size": 10.2, "mean_absolute_difference_in_changes_between_members_as_percent_of_their_mean_size": null}, "LDA against r²SCAN+rVV10": {"on_each_member's_sign": {"agree": 2, "disagree": 0}, "on_each_pair's_order": {"agree": 0, "disagree": 0, "too_close_to_tell": 1}, "mean_difference": 0.0885, "mean_absolute_difference_as_percent_of_the_mean_size": 6.6, "mean_absolute_difference_in_changes_between_members_as_percent_of_their_mean_size": null}, "one-shot HSE06 against r²SCAN+rVV10": {"on_each_member's_sign": {"agree": 2, "disagree": 0}, "on_each_pair's_order": {"agree": 0, "disagree": 0, "too_close_to_tell": 1}, "mean_difference": -0.056, "mean_absolute_difference_as_percent_of_the_mean_size": 4.1, "mean_absolute_difference_in_changes_between_members_as_percent_of_their_mean_size": null}}}, {"quantity": "the solution energy in the middle, against the dopants' and the host's own compounds, in eV for each atom of the first-named dopant", "methods_and_checks": ["Single points, in VASP unless another code is named, on r²SCAN+rVV10 structures that the learned potential PET-MAD searched, at 0 K with static nuclei. One-shot HSE06 is HSE06's energy and levels on r²SCAN+rVV10's orbitals, without self-consistency. Each member is in the lowest form that was found to keep its phase and its dopants' depth, and their sites in those needn't be alike. r²SCAN+rVV10's segregation energies, against 4 estimated from annealed surfaces (Y in ZrO2 and Al2O3, Ca in MgO and Mg in Al2O3): 143% off on average (our mark is 50%), and 3 are too large in size; 4 of 4 have the right sign. This missed our marks. Their trends across dopants, and the solution energies, are unchecked. A search with twice the effort, from another seed, found a lower form, by over 0.05 eV a cell, in 3 of 35 of the dopants' depths that keep their phase. The largest gain was 1.05 eV a cell, or 70% of their mean solution energy."], "members": [{"member": "HfO2", "note": "Its record lists doubts. Its top is the polarisation's negative face.", "r²SCAN+rVV10": 1.699, "r²SCAN": 1.602, "PBEsol": 1.496, "LDA": 1.683, "one-shot HSE06": 1.571}, {"member": "ZrO2", "note": "Its record lists doubts. Its top is the polarisation's negative face.", "r²SCAN+rVV10": 1.718, "r²SCAN": 1.624, "PBEsol": 1.53, "LDA": 1.731, "one-shot HSE06": 1.613}], "agreement": {"margin": 0.03, "all methods": {"on_each_member's_sign": {"agree": 2, "disagree": 0}, "on_each_pair's_order": {"agree": 0, "disagree": 0, "too_close_to_tell": 1}}, "r²SCAN against r²SCAN+rVV10": {"on_each_member's_sign": {"agree": 2, "disagree": 0}, "on_each_pair's_order": {"agree": 0, "disagree": 0, "too_close_to_tell": 1}, "mean_difference": -0.0955, "mean_absolute_difference_as_percent_of_the_mean_size": 5.6, "mean_absolute_difference_in_changes_between_members_as_percent_of_their_mean_size": null}, "PBEsol against r²SCAN+rVV10": {"on_each_member's_sign": {"agree": 2, "disagree": 0}, "on_each_pair's_order": {"agree": 0, "disagree": 0, "too_close_to_tell": 1}, "mean_difference": -0.196, "mean_absolute_difference_as_percent_of_the_mean_size": 11.4, "mean_absolute_difference_in_changes_between_members_as_percent_of_their_mean_size": null}, "LDA against r²SCAN+rVV10": {"on_each_member's_sign": {"agree": 2, "disagree": 0}, "on_each_pair's_order": {"agree": 0, "disagree": 0, "too_close_to_tell": 1}, "mean_difference": -0.0015, "mean_absolute_difference_as_percent_of_the_mean_size": 0.8, "mean_absolute_difference_in_changes_between_members_as_percent_of_their_mean_size": null}, "one-shot HSE06 against r²SCAN+rVV10": {"on_each_member's_sign": {"agree": 2, "disagree": 0}, "on_each_pair's_order": {"agree": 0, "disagree": 0, "too_close_to_tell": 1}, "mean_difference": -0.117, "mean_absolute_difference_as_percent_of_the_mean_size": 6.8, "mean_absolute_difference_in_changes_between_members_as_percent_of_their_mean_size": null}}}, {"quantity": "the solution energy in the top layer, against the dopants' and the host's own compounds, in eV for each atom of the first-named dopant", "methods_and_checks": ["Single points, in VASP unless another code is named, on r²SCAN+rVV10 structures that the learned potential PET-MAD searched, at 0 K with static nuclei. One-shot HSE06 is HSE06's energy and levels on r²SCAN+rVV10's orbitals, without self-consistency. Each member is in the lowest form that was found to keep its phase and its dopants' depth, and their sites in those needn't be alike. r²SCAN+rVV10's segregation energies, against 4 estimated from annealed surfaces (Y in ZrO2 and Al2O3, Ca in MgO and Mg in Al2O3): 143% off on average (our mark is 50%), and 3 are too large in size; 4 of 4 have the right sign. This missed our marks. Their trends across dopants, and the solution energies, are unchecked. A search with twice the effort, from another seed, found a lower form, by over 0.05 eV a cell, in 3 of 35 of the dopants' depths that keep their phase. The largest gain was 1.05 eV a cell, or 70% of their mean solution energy."], "members": [{"member": "HfO2", "note": "Its record lists doubts. Its top is the polarisation's negative face.", "r²SCAN+rVV10": 0.532, "r²SCAN": 0.488, "PBEsol": 0.473, "LDA": 0.561, "one-shot HSE06": 0.458}, {"member": "ZrO2", "note": "Its record lists doubts. Its top is the polarisation's negative face.", "r²SCAN+rVV10": 0.585, "r²SCAN": 0.536, "PBEsol": 0.514, "LDA": 0.612, "one-shot HSE06": 0.502}], "agreement": {"margin": 0.03, "all methods": {"on_each_member's_sign": {"agree": 2, "disagree": 0}, "on_each_pair's_order": {"agree": 1, "disagree": 0}}, "r²SCAN against r²SCAN+rVV10": {"on_each_member's_sign": {"agree": 2, "disagree": 0}, "on_each_pair's_order": {"agree": 1, "disagree": 0}, "mean_difference": -0.0465, "mean_absolute_difference_as_percent_of_the_mean_size": 8.3, "mean_absolute_difference_in_changes_between_members_as_percent_of_their_mean_size": 9.4}, "PBEsol against r²SCAN+rVV10": {"on_each_member's_sign": {"agree": 2, "disagree": 0}, "on_each_pair's_order": {"agree": 1, "disagree": 0}, "mean_difference": -0.065, "mean_absolute_difference_as_percent_of_the_mean_size": 11.6, "mean_absolute_difference_in_changes_between_members_as_percent_of_their_mean_size": 22.6}, "LDA against r²SCAN+rVV10": {"on_each_member's_sign": {"agree": 2, "disagree": 0}, "on_each_pair's_order": {"agree": 1, "disagree": 0}, "mean_difference": 0.028, "mean_absolute_difference_as_percent_of_the_mean_size": 5.0, "mean_absolute_difference_in_changes_between_members_as_percent_of_their_mean_size": 3.8}, "one-shot HSE06 against r²SCAN+rVV10": {"on_each_member's_sign": {"agree": 2, "disagree": 0}, "on_each_pair's_order": {"agree": 1, "disagree": 0}, "mean_difference": -0.0785, "mean_absolute_difference_as_percent_of_the_mean_size": 14.1, "mean_absolute_difference_in_changes_between_members_as_percent_of_their_mean_size": 17.0}}}, {"quantity": "the change in the top's vacuum level over the bottom's, with the dopants in the top layer, in eV", "methods_and_checks": ["Single points, in VASP unless another code is named, on r²SCAN+rVV10 structures that the learned potential PET-MAD searched, at 0 K with static nuclei. One-shot HSE06 is HSE06's energy and levels on r²SCAN+rVV10's orbitals, without self-consistency. Each member is in the lowest form that was found to keep its phase and its dopants' depth, and their sites in those needn't be alike. It hasn't been checked against measurements. A search with twice the effort, from another seed, found a lower form, by over 0.05 eV a cell, in 3 of 35 of the dopants' depths that keep their phase. The largest gain was 1.05 eV a cell, or 70% of their mean solution energy. With hydrogen on the faces, the levels depend on which of several nearly tied arrangements is lowest. In 33 of our first 94 watered films with several forms, those within 0.1 eV of each other differed by over 0.5 eV in the vacuum's step, and by up to 1.9 eV, or 30% of an ionisation energy. A doped film often has several nearly tied forms, and which is lowest can change the vacuum's step by 1 eV, or as much as its whole size."], "members": [{"member": "HfO2", "note": "Its record lists doubts. Its top is the polarisation's negative face.", "r²SCAN+rVV10": 0.1, "r²SCAN": 0.1, "PBEsol": 0.1, "LDA": 0.1}, {"member": "ZrO2", "note": "Its record lists doubts. Its top is the polarisation's negative face.", "r²SCAN+rVV10": 0.13, "r²SCAN": 0.13, "PBEsol": 0.13, "LDA": 0.13}], "agreement": {"margin": 0.05, "all methods": {"on_each_member's_sign": {"agree": 2, "disagree": 0}, "on_each_pair's_order": {"agree": 0, "disagree": 0, "too_close_to_tell": 1}}, "r²SCAN against r²SCAN+rVV10": {"on_each_member's_sign": {"agree": 2, "disagree": 0}, "on_each_pair's_order": {"agree": 0, "disagree": 0, "too_close_to_tell": 1}, "mean_difference": 0.0, "mean_absolute_difference_as_percent_of_the_mean_size": 0.0, "mean_absolute_difference_in_changes_between_members_as_percent_of_their_mean_size": null}, "PBEsol against r²SCAN+rVV10": {"on_each_member's_sign": {"agree": 2, "disagree": 0}, "on_each_pair's_order": {"agree": 0, "disagree": 0, "too_close_to_tell": 1}, "mean_difference": 0.0, "mean_absolute_difference_as_percent_of_the_mean_size": 0.0, "mean_absolute_difference_in_changes_between_members_as_percent_of_their_mean_size": null}, "LDA against r²SCAN+rVV10": {"on_each_member's_sign": {"agree": 2, "disagree": 0}, "on_each_pair's_order": {"agree": 0, "disagree": 0, "too_close_to_tell": 1}, "mean_difference": 0.0, "mean_absolute_difference_as_percent_of_the_mean_size": 0.0, "mean_absolute_difference_in_changes_between_members_as_percent_of_their_mean_size": null}}}]}